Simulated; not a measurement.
{"formula": "U3MnSb5", "space_group": "P6_3/mcm", "property": "Bader charges", "method": {"name": "r²SCAN, with Bader's analysis of the density", "program": "our DFT code", "known_error": "In our tests on over 100 crystals, our DFT code's and VASP's mean charges of an element differed by 0.01 e in the median, and by about 0.3 e at most, in perchlorates, where our DFT code's match a calculation with all the electrons."}, "notes": ["Sites are numbered by element in the order of the structure's list, and are given only where an element's atoms differ by 0.05 e or more.", "A Bader charge is not an oxidation state: in a salt it's usually smaller, and in an alloy it also counts how the atoms share the space.", "Our own script averages the atoms' charges, and gives any maximum of the density on a bond between two like atoms of a non-metal or metalloid to those atoms.", "Electrons between the atoms, as in an electride, count as an atom's unless the density has a maximum there.", "The values leave out spin–orbit coupling.", "The remaining notes are on the crystal's structure and ground state.", "A partly filled 5f shell has several states in r²SCAN, and a calculation can end in one that is up to 0.1 eV per atom above the lowest, with another gap and another ranking of the magnetic orders. In our tests, r²SCAN's volumes for metals with moments on uranium ran from 4% too small to 7% too large.", "DFT can miss strong correlation in the 5f bands of uranium, so the real states at the Fermi level may be quite different.", "r²SCAN can give a metal moments that are too large, or that the real one lacks, and can choose the wrong order."], "caution": "The crystal's structure or ground state is in some doubt; see the notes after the results.", "values": {"mean_charges_e": {"U": 1.4, "Mn": 0.74, "Sb": -0.99}, "charges_of_unlike_sites_e": {"Sb1": -0.86, "Sb2": -1.07}, "mean_basin_volumes_Å3": {"U": 22.8, "Mn": 13.7, "Sb": 29.8}}, "structure": {"cell": {"a": 9.31, "c": 6.16}, "sites": [["U", "6g", 0.3855, 0, 0.25], ["Mn", "2b", 0, 0, 0], ["Sb", "4d", "1/3", "2/3", 0], ["Sb", "6g", 0.7396, 0, 0.25]], "relaxed_in": "r²SCAN", "starting_structure": "a calculated one from the Materials Project"}, "ground_state": {"method": "r²SCAN", "program": "our DFT code", "energy_above_hull_meV_per_atom": 0, "magnetic_order": "ferromagnetic"}, "notes_on_the_results": {"notes": ["The remaining notes are on the crystal's structure and ground state.", "The ground state's moments on uranium are the spins alone, without the orbital moments that spin–orbit coupling brings. The real moments on uranium, and their order, may be quite different, and in many such metals they vanish.", "Spin–orbit coupling takes the ground state's density of states at the Fermi level from 0.53 to 0.64 per eV per atom."]}, "run_times": {"this_property": ["Our DFT code, r²SCAN single point with Bader charges (18 atoms, 216 k-points, spin-polarised): 1.9 min on 16 vCPUs (AMD EPYC)."]}}